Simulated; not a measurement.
{"formula": "C6H8FeN8O2S2", "space_group": "C2/c", "property": "relaxed structure and formation energy", "method": {"name": "r²SCAN+rVV10", "program": "dft", "known_error": "On molecular and organic crystals with hydrogen in our tests, none with a Hubbard U, it put 14 formation energies 0.1 eV per atom below their measured enthalpies, and made volumes 5% too small, on average. Its competing phases and elements may have used one too. Put on one zero, their energies agreed within 0.13 meV per atom in nine of ten, but about one magnetic run in fifty ended in another state."}, "notes": ["The hull is built from a list of measured and predicted phases of these elements, in the same method. Most of those were relaxed by a learned potential and then loosely by DFT, which in a few left the potential's cell as it was.", "In our tests the cohesive energies of 22 transition metals missed by 0.4 eV per atom on average, and a compound carries its elements' errors in proportion.", "The formation energy leaves out zero-point energy, which matters with so much hydrogen.", "An organic compound can lie far above the hull and still keep, since its bonds change only over high barriers.", "The groups are judged by their atoms' distances, and leave out bonds to metals.", "A label such as C1 counts that element's sites, in the structure's order.", "Our list of phases has no other structure of this formula, so none was compared.", "Without a U, the gap in r²SCAN+rVV10 of a compound with moments on an open d shell can be several times too narrow.", "r²SCAN+rVV10 can choose the wrong magnetic order, or give one to a crystal that really has none."], "caution": "Some of these results are doubtful; see the notes after them.", "values": {"formation_energy_eV_per_atom": -0.115, "energy_above_hull_meV_per_atom": 295, "cohesive_energy_eV_per_atom": 4.56, "band_gap_eV": 1.04, "gap_is_direct": false, "least_direct_gap_eV": 1.05, "density_g_per_cm3": 1.9, "volume_Å3_per_atom": 11.12, "magnetic_order": "ferromagnetic", "kind_of_order_is_decided_in_this_method": false, "net_moment_μB_per_formula_unit": 4.0, "covalent_groups_of_non_metals_per_formula_unit": {"C4H4N6": 1, "CNS": 2, "H2O": 2}, "dimensions_of_bonding": 1, "is_polar": false, "nearest_neighbours_Å": {"O–H": 0.97, "C–H": 1.08, "C–N": 1.18, "C–S": 1.62, "Fe–N": 2.04}, "neighbours": {"Fe": "4 N (2 at 2.04 and 2 at 2.22 Å) and 2 O at 2.11 Å [FeN₄O₂ octahedron]", "C1 and C2": "1 H at 1.08 Å and 2 N at 1.30 to 1.36 Å (N–C–N 108 to 109°)", "C3": "1 N at 1.18 Å and 1 S at 1.62 Å (N–C–S 179°)", "O": "2 H at 0.97 and 0.98 Å (109° apart) and 1 Fe at 2.11 Å", "N1": "2 C at 1.36 Å and 1 N at 1.37 Å", "N2": "1 C at 1.30 Å, 1 N at 1.38 Å (C–N–N 108°) and 1 Fe at 2.22 Å", "N3": "1 C at 1.31 Å and 1 N at 1.38 Å (C–N–N 108°)", "N4": "1 C at 1.18 Å and 1 Fe at 2.04 Å (C–N–Fe 175°)", "H1 and H2": "1 C at 1.08 Å", "H3": "1 O at 0.97 Å, facing 1 N at 2.16 Å (O–H···N 166°)", "H4": "1 O at 0.98 Å, facing 1 N at 1.86 Å (O–H···N 161°)", "S": "1 C at 1.62 Å"}, "lowest_mixture_of_other_formulas": [{"formula": "NH4CH2O2N", "space_group": "Ibam", "share_of_atoms": 0.407, "formation_energy_eV_per_atom": -0.731, "structure_is_from": "the Materials Project"}, {"formula": "C3H6N6", "space_group": "P2_1/c", "share_of_atoms": 0.185, "formation_energy_eV_per_atom": -0.23}, {"formula": "N2", "space_group": "P4_2/mnm", "share_of_atoms": 0.148, "formation_energy_eV_per_atom": -0.047, "structure_is_from": "the Materials Project"}, {"formula": "C", "share_of_atoms": 0.148}, {"formula": "FeS2", "space_group": "Pnnm", "share_of_atoms": 0.111, "formation_energy_eV_per_atom": -0.57, "structure_is_from": "the Materials Project"}], "energy_above_that_mixture_meV_per_atom": 295}, "measured": ["Measured at an unlisted temperature: a = 19.218 Å, b = 5.830 Å, c = 11.967 Å and β = 112.29° (Pillet and Lecomte, Acta Crystallographica C, 2007; COD 2015933). The relaxed volume is 3.2% smaller. In the measured cell, the relaxed fractional coordinates put every atom but H within 0.08 Å of its measured place, and every H within 0.26 Å. A measured place of H is often rough, above all where it was found with X-rays, which hardly see H and put it too near the atom that it is bonded to.", "Measured: volume 11.49 Å³/atom (120 K, diffraction)."], "structure": {"cell": {"a": 19.07, "b": 5.81, "c": 11.693, "beta": 112.07}, "sites": [["Fe", "4c", 0.25, 0.25, 0], ["C", "8f", 0.0841, 0.0953, 0.8523], ["C", "8f", 0.0852, 0.2094, 0.2431], ["C", "8f", 0.129, 0.4145, 0.5466], ["O", "8f", 0.2467, 0.4607, 0.8509], ["N", "8f", 0.0387, 0.0621, 0.2723], ["N", "8f", 0.1542, 0.047, 0.8715], ["N", "8f", 0.1551, 0.1458, 0.3031], ["N", "8f", 0.1745, 0.4595, 0.0358], ["H", "8f", 0.0653, 0.3526, 0.1798], ["H", "8f", 0.0636, 0.2339, 0.8926], ["H", "8f", 0.2175, 0.0513, 0.1895], ["H", "8f", 0.225, 0.3837, 0.3377], ["S", "8f", 0.0656, 0.2434, 0.5604]], "relaxed_in": "r²SCAN+rVV10", "before_relaxation": {"source": "a measured one from the Crystallography Open Database", "space_group": "C2/c", "cell": {"a": 19.218, "b": 5.83, "c": 11.967, "beta": 112.29}, "sites": [["Fe", "4c", 0.25, 0.25, 0], ["C", "8f", 0.0837, 0.0978, 0.8521], ["C", "8f", 0.0848, 0.2035, 0.2444], ["C", "8f", 0.1281, 0.4142, 0.5464], ["O", "8f", 0.2496, 0.4653, 0.8571], ["N", "8f", 0.0386, 0.0571, 0.2726], ["N", "8f", 0.1535, 0.0502, 0.8722], ["N", "8f", 0.1546, 0.1425, 0.3045], ["N", "8f", 0.1726, 0.4621, 0.0347], ["H", "8f", 0.069, 0.321, 0.1908], ["H", "8f", 0.0696, 0.217, 0.8896], ["H", "8f", 0.2154, 0.036, 0.1683], ["H", "8f", 0.2273, 0.408, 0.3445], ["S", "8f", 0.0654, 0.2419, 0.5611]]}}, "notes_on_the_results": {"notes": ["DFT reaches this structure both by itself and after a learned potential has taken the relaxation's first steps. No distortion of lower symmetry was looked for, except any that an order of spins or orbitals brings, so the crystal may be unstable against one.", "The lowest orders that were compared lie within 1 meV per magnetic atom of each other, so in this method the crystal would order only below about 10 K, if at all, unless other pairs of spins couple more strongly.", "The strongest bonds, judged by their lengths, form chains, and the shortest contact between those is N–H at 1.86 Å. Between atoms other than H it is O–N at 2.80 Å.", "The formation energy is relative to ferromagnetic bcc Fe, graphite, O₂ molecules, N₂ molecules, H₂ molecules and orthorhombic S₈.", "The FeS₂ in the mixture lies 7 meV per atom below its usual form, which is in space group Pa-3 (COD 7700358).", "The relaxed crystal is itself among the listed phases, and the Materials Project or the COD lists a sample in its space group.", "The magnetic order is undecided, since the lowest states are too close to rank with confidence.", "The band gap is indirect, from Γ to the zone-boundary point k = (0.5, 0.5, −0.5). Both edges of the gap belong to the minority spin. The least direct gap within one spin lies at Γ. Here k is in the reciprocal axes of the conventional cell."]}, "run_times": {"relaxation_and_ground_state": ["The learned potential PET-OMat, first guess at the structure, which DFT may not use (54 atoms): 17 s on 4 vCPUs (Intel Xeon).", "r²SCAN+rVV10 single point, 14 runs: from 8 s (54 atoms, 20 k-points, light settings) to 95 s (108 atoms, 12 k-points, spin-polarised, light settings) on 16 vCPUs, summing to 6.9 min.", "r²SCAN+rVV10 relaxation, 2 runs (54 atoms, spin-polarised): 10 s (20 k-points, 11 steps) and 13 s (16 k-points, 18 steps) on one H100 GPU.", "r²SCAN+rVV10 relaxation, 6 runs (54 atoms): from 25 s (20 k-points, spin-polarised, 2 steps) to 89 s (80 k-points, spin-polarised, 2 steps) on 16 vCPUs, summing to 4.2 min.", "r²SCAN+rVV10 single point with band energies (54 atoms, 80 k-points, bands at 62 k-points, spin-polarised): 5 s on one H100 GPU.", "r²SCAN+rVV10 single point with band energies (54 atoms, 80 k-points, bands at 46 k-points, spin-polarised): 60 s on 16 vCPUs (AMD EPYC).", "Together these used 3.3 vCPU-hours and 28 s of an H100."]}}